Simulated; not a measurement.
{"formula": "C40H28CuN2O6", "space_group": "P-1", "property": "band gap", "method": {"name": "HSE06, without phonons or spin–orbit coupling", "program": "dft", "known_error": "In our tests on nine magnetic oxides of copper, HSE06's gap was always wider than the measured one, by 1.4 eV on average."}, "notes": ["The least direct gap is taken within one spin.", "Coordinates of k are in the reciprocal axes of the conventional cell.", "The remaining notes are on the crystal's structure and ground state.", "r²SCAN binds monovalent Cu in oxides too weakly against divalent Cu and the metal, by about 0.1 eV for each Cu atom in our test against measurement. So it makes Cu₂O unstable against CuO and Cu, though the real one is stable.", "r²SCAN+rVV10 can choose the wrong magnetic order, or give one to a crystal that really has none."], "caution": "The crystal's structure or ground state is in some doubt; see the notes after the results.", "values": {"band_gap_eV": 2.23, "gap_type": "between opposite spins", "valence_top_at": "zone-boundary point k = (0, 0.5, 0)", "conduction_bottom_at": "zone-boundary point k = (0, 0.5, −0.5)", "least_direct_gap_eV": 2.27, "least_direct_gap_at": "zone-boundary point k = (0, 0.5, 0)", "sizes_of_the_largest_moments_within_atomic_spheres_μB": {"Cu": 0.78}}, "structure": {"cell": {"a": 8.41, "b": 9.734, "c": 10.577, "alpha": 112.28, "beta": 96.55, "gamma": 108.73}, "sites": [["N", "2i", 0.2584, 0.0673, 0.9108], ["H", "2i", 0.02, 0.574, 0.9041], ["H", "2i", 0.0634, 0.1175, 0.7136], ["H", "2i", 0.0796, 0.9211, 0.5251], ["H", "2i", 0.1079, 0.3616, 0.9254], ["H", "2i", 0.1766, 0.7171, 0.5461], ["H", "2i", 0.2172, 0.8301, 0.7907], ["H", "2i", 0.2595, 0.8247, 0.1009], ["H", "2i", 0.3251, 0.3085, 0.0347], ["H", "2i", 0.3337, 0.0363, 0.3921], ["H", "2i", 0.361, 0.6086, 0.9658], ["H", "2i", 0.4135, 0.59, 0.7262], ["H", "2i", 0.4586, 0.5689, 0.1902], ["H", "2i", 0.5011, 0.1558, 0.6445], ["H", "2i", 0.4768, 0.1091, 0.2265], ["Cu", "1a", 0, 0, 0], ["C", "2i", 0.023, 0.2081, 0.702], ["C", "2i", 0.0023, 0.5349, 0.189], ["C", "2i", 0.0489, 0.347, 0.8219], ["C", "2i", 0.0572, 0.813, 0.4305], ["C", "2i", 0.0852, 0.556, 0.3223], ["C", "2i", 0.1123, 0.698, 0.4428], ["C", "2i", 0.1182, 0.286, 0.2335], ["C", "2i", 0.1448, 0.4377, 0.338], ["C", "2i", 0.1842, 0.1843, 0.2737], ["C", "2i", 0.282, 0.2456, 0.4171], ["C", "2i", 0.3054, 0.4013, 0.5134], ["C", "2i", 0.3138, 0.9537, 0.8397], ["C", "2i", 0.3543, 0.1574, 0.4664], ["C", "2i", 0.3751, 0.2202, 0.977], ["C", "2i", 0.3989, 0.4695, 0.655], ["C", "2i", 0.3945, 0.8533, 0.0988], ["C", "2i", 0.4461, 0.2238, 0.6061], ["C", "2i", 0.4685, 0.3804, 0.7002], ["C", "2i", 0.4509, 0.7343, 0.0242], ["C", "2i", 0.4844, 0.9876, 0.8311], ["O", "2i", 0.0351, 0.2265, 0.1001], ["O", "2i", 0.1537, 0.044, 0.1794], ["O", "2i", 0.2383, 0.4913, 0.4737]], "relaxed_in": "r²SCAN+rVV10", "starting_structure": "a measured one from the Crystallography Open Database"}, "ground_state": {"method": "r²SCAN+rVV10", "program": "dft", "energy_above_hull_meV_per_atom": 229, "band_gap_eV": 1.4, "magnetic_order": "ferromagnetic", "kind_of_order_is_decided_in_this_method": false}, "notes_on_the_results": {"notes": ["The valence top is in the minority spin, and the conduction bottom in the other.", "The remaining notes are on the crystal's structure and ground state.", "Its volume ends 8% smaller than in the measured structure from which it began. The calculation leaves out thermal and zero-point expansion.", "The magnetic order is undecided, since the lowest states are too close to rank with confidence. The spins lie 8.4 Å or more apart and hardly couple, so they would be paramagnetic at all but the lowest temperatures."]}, "run_times": {"this_property": ["HSE06 single point with band energies (77 atoms, 12 k-points, bands at 6 k-points, spin-polarised): 1.8 min on 32 vCPUs (Intel Xeon)."]}}